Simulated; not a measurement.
{"series": "Core levels after adsorption of BuNH2 on Ru(0001)", "what_changes": "how the surface is ended", "about": "These values are gathered from the members' own records, and the series may have further members that aren't given here. A pair of members is compared in the methods that have both. The methods disagree on it if two put it in opposite orders, each by more than any stated margin, and it's otherwise too close to tell if one is within that margin. Signs are counted likewise. A percentage is null where the mean size is within the margin. Agreement between methods doesn't show that they're right.", "quantities": [{"quantity": "N 1s binding energy from the Fermi level, in eV", "methods_and_checks": ["Plane-wave PAW DFT in VASP 6.6.1, as the difference of total energies with and without a core hole, corrected on a surface for the hole's periodic images. Each functional takes the same structure, which r²SCAN+rVV10 in our DFT code relaxed, mostly from a learned potential's proposal. Each element's binding energies are tied to one measured line, so the functionals' agreement on their size shows little, and it's their changes between members that test them. The runs have a frozen core, and on our test molecules r²SCAN's 2p shifts of Al, Si, P and S were on average 6 to 7% larger than all-electron PySCF's, by up to 0.6 eV, and some metals' were off by as large a share or more. A small shift whose initial- and final-state parts nearly cancel can be off by a larger one. A member with unlike atoms of an element gives the sort that its note names. Unless the quantity names an element, that atom can be of another element from one member to the next, as the one that binds comes first. Outside metals each face has its own zero, its vacuum level, so a change of binding energy between faces includes that of their potentials, and spectra wouldn't show it as it stands. Members can differ in their site and coverage, and their own records have the known errors."], "members": [{"member": "bare Ru(0001)", "note": "1s of N in BuNH2, bonded to 2 H and C, and to Ru of the surface; its sort is unchecked against measurements", "r²SCAN": 399.73, "RPBE": 399.72, "PBEsol": 399.71}, {"member": "Ru(0001), with a full layer of H in fcc hollows", "note": "1s of N in BuNH2, bonded to 2 H and C, and to Ru of the surface; its sort is unchecked against measurements", "r²SCAN": 399.32, "RPBE": 399.35, "PBEsol": 399.38}, {"member": "Ru(0001), with a quarter layer of O in hcp hollows (2×2)", "note": "1s of N in BuNH2, bonded to 2 H and C, and to Ru of the surface; its sort is unchecked against measurements", "r²SCAN": 399.59, "RPBE": 399.64, "PBEsol": 399.62}], "agreement": {"margin": 0.1, "all methods": {"on_each_member's_sign": {"agree": 3, "disagree": 0}, "on_each_pair's_order": {"agree": 2, "disagree": 0, "too_close_to_tell": 1}}, "RPBE against r²SCAN": {"on_each_member's_sign": {"agree": 3, "disagree": 0}, "on_each_pair's_order": {"agree": 2, "disagree": 0, "too_close_to_tell": 1}, "mean_difference": 0.0233, "mean_absolute_difference_as_percent_of_the_mean_size": 0.0, "mean_absolute_difference_in_changes_between_members_as_percent_of_their_mean_size": 14.6}, "PBEsol against r²SCAN": {"on_each_member's_sign": {"agree": 3, "disagree": 0}, "on_each_pair's_order": {"agree": 2, "disagree": 0, "too_close_to_tell": 1}, "mean_difference": 0.0233, "mean_absolute_difference_as_percent_of_the_mean_size": 0.0, "mean_absolute_difference_in_changes_between_members_as_percent_of_their_mean_size": 19.5}}}, {"quantity": "shift from free BuNH2's N bonded to 2 H and C, in eV", "methods_and_checks": ["Plane-wave PAW DFT in VASP 6.6.1, as the difference of total energies with and without a core hole, corrected on a surface for the hole's periodic images. Each functional takes the same structure, which r²SCAN+rVV10 in our DFT code relaxed, mostly from a learned potential's proposal. Each element's binding energies are tied to one measured line, so the functionals' agreement on their size shows little, and it's their changes between members that test them. The runs have a frozen core, and on our test molecules r²SCAN's 2p shifts of Al, Si, P and S were on average 6 to 7% larger than all-electron PySCF's, by up to 0.6 eV, and some metals' were off by as large a share or more. A small shift whose initial- and final-state parts nearly cancel can be off by a larger one. A member with unlike atoms of an element gives the sort that its note names. Unless the quantity names an element, that atom can be of another element from one member to the next, as the one that binds comes first. Outside metals each face has its own zero, its vacuum level, so a change of binding energy between faces includes that of their potentials, and spectra wouldn't show it as it stands. Members can differ in their site and coverage, and their own records have the known errors."], "members": [{"member": "bare Ru(0001)", "note": "1s of N in BuNH2, bonded to 2 H and C, and to Ru of the surface; counted from free BuNH2's N bonded to 2 H and C; its sort is unchecked against measurements", "r²SCAN": 0.02, "RPBE": -0.12, "PBEsol": 0.08}, {"member": "Ru(0001), with a full layer of H in fcc hollows", "note": "1s of N in BuNH2, bonded to 2 H and C, and to Ru of the surface; counted from free BuNH2's N bonded to 2 H and C; its sort is unchecked against measurements", "r²SCAN": -0.42, "RPBE": -0.52, "PBEsol": -0.39}, {"member": "Ru(0001), with a quarter layer of O in hcp hollows (2×2)", "note": "1s of N in BuNH2, bonded to 2 H and C, and to Ru of the surface; counted from free BuNH2's N bonded to 2 H and C; its sort is unchecked against measurements", "r²SCAN": 0.05, "RPBE": -0.05, "PBEsol": 0.12}], "agreement": {"margin": 0.1, "all methods": {"on_each_member's_sign": {"agree": 1, "disagree": 0, "too_close_to_tell": 2}, "on_each_pair's_order": {"agree": 2, "disagree": 0, "too_close_to_tell": 1}}, "RPBE against r²SCAN": {"on_each_member's_sign": {"agree": 1, "disagree": 0, "too_close_to_tell": 2}, "on_each_pair's_order": {"agree": 2, "disagree": 0, "too_close_to_tell": 1}, "mean_difference": -0.113, "mean_absolute_difference_as_percent_of_the_mean_size": 69.4, "mean_absolute_difference_in_changes_between_members_as_percent_of_their_mean_size": 8.5}, "PBEsol against r²SCAN": {"on_each_member's_sign": {"agree": 1, "disagree": 0, "too_close_to_tell": 2}, "on_each_pair's_order": {"agree": 2, "disagree": 0, "too_close_to_tell": 1}, "mean_difference": 0.0533, "mean_absolute_difference_as_percent_of_the_mean_size": 32.7, "mean_absolute_difference_in_changes_between_members_as_percent_of_their_mean_size": 8.5}}}, {"quantity": "C 1s binding energy from the Fermi level, in eV", "methods_and_checks": ["Plane-wave PAW DFT in VASP 6.6.1, as the difference of total energies with and without a core hole, corrected on a surface for the hole's periodic images. Each functional takes the same structure, which r²SCAN+rVV10 in our DFT code relaxed, mostly from a learned potential's proposal. Each element's binding energies are tied to one measured line, so the functionals' agreement on their size shows little, and it's their changes between members that test them. The runs have a frozen core, and on our test molecules r²SCAN's 2p shifts of Al, Si, P and S were on average 6 to 7% larger than all-electron PySCF's, by up to 0.6 eV, and some metals' were off by as large a share or more. A small shift whose initial- and final-state parts nearly cancel can be off by a larger one. A member with unlike atoms of an element gives the sort that its note names. Unless the quantity names an element, that atom can be of another element from one member to the next, as the one that binds comes first. Outside metals each face has its own zero, its vacuum level, so a change of binding energy between faces includes that of their potentials, and spectra wouldn't show it as it stands. Members can differ in their site and coverage, and their own records have the known errors."], "members": [{"member": "bare Ru(0001)", "note": "1s of C in BuNH2, bonded to 2 H, N and C; its sort is unchecked against measurements", "r²SCAN": 285.92, "RPBE": 285.88, "PBEsol": 285.81}, {"member": "Ru(0001), with a full layer of H in fcc hollows", "note": "1s of C in BuNH2, bonded to 2 H, N and C; its own record has a doubt; its sort is unchecked against measurements. With a hole in every cell the work function is under 2 eV, so the species probably draws too many electrons.", "r²SCAN": 285.85, "RPBE": 285.87, "PBEsol": 285.85}, {"member": "Ru(0001), with a quarter layer of O in hcp hollows (2×2)", "note": "1s of C in BuNH2, bonded to 2 H, N and C; its sort is unchecked against measurements", "r²SCAN": 285.61, "RPBE": 285.64, "PBEsol": 285.56}], "agreement": {"margin": 0.1, "all methods": {"on_each_member's_sign": {"agree": 3, "disagree": 0}, "on_each_pair's_order": {"agree": 2, "disagree": 0, "too_close_to_tell": 1}}, "RPBE against r²SCAN": {"on_each_member's_sign": {"agree": 3, "disagree": 0}, "on_each_pair's_order": {"agree": 2, "disagree": 0, "too_close_to_tell": 1}, "mean_difference": 0.00333, "mean_absolute_difference_as_percent_of_the_mean_size": 0.0, "mean_absolute_difference_in_changes_between_members_as_percent_of_their_mean_size": 22.6}, "PBEsol against r²SCAN": {"on_each_member's_sign": {"agree": 3, "disagree": 0}, "on_each_pair's_order": {"agree": 2, "disagree": 0, "too_close_to_tell": 1}, "mean_difference": -0.0533, "mean_absolute_difference_as_percent_of_the_mean_size": 0.0, "mean_absolute_difference_in_changes_between_members_as_percent_of_their_mean_size": 35.5}}}, {"quantity": "shift from free BuNH2's C bonded to 2 H, N and C, in eV", "methods_and_checks": ["Plane-wave PAW DFT in VASP 6.6.1, as the difference of total energies with and without a core hole, corrected on a surface for the hole's periodic images. Each functional takes the same structure, which r²SCAN+rVV10 in our DFT code relaxed, mostly from a learned potential's proposal. Each element's binding energies are tied to one measured line, so the functionals' agreement on their size shows little, and it's their changes between members that test them. The runs have a frozen core, and on our test molecules r²SCAN's 2p shifts of Al, Si, P and S were on average 6 to 7% larger than all-electron PySCF's, by up to 0.6 eV, and some metals' were off by as large a share or more. A small shift whose initial- and final-state parts nearly cancel can be off by a larger one. A member with unlike atoms of an element gives the sort that its note names. Unless the quantity names an element, that atom can be of another element from one member to the next, as the one that binds comes first. Outside metals each face has its own zero, its vacuum level, so a change of binding energy between faces includes that of their potentials, and spectra wouldn't show it as it stands. Members can differ in their site and coverage, and their own records have the known errors."], "members": [{"member": "bare Ru(0001)", "note": "1s of C in BuNH2, bonded to 2 H, N and C; counted from free BuNH2's C bonded to 2 H, N and C; its sort is unchecked against measurements", "r²SCAN": -0.29, "RPBE": -0.46, "PBEsol": -0.32}, {"member": "Ru(0001), with a full layer of H in fcc hollows", "note": "1s of C in BuNH2, bonded to 2 H, N and C; counted from free BuNH2's C bonded to 2 H, N and C; its own record has a doubt; its sort is unchecked against measurements. With a hole in every cell the work function is under 2 eV, so the species probably draws too many electrons.", "r²SCAN": -0.41, "RPBE": -0.49, "PBEsol": -0.42}, {"member": "Ru(0001), with a quarter layer of O in hcp hollows (2×2)", "note": "1s of C in BuNH2, bonded to 2 H, N and C; counted from free BuNH2's C bonded to 2 H, N and C; its sort is unchecked against measurements", "r²SCAN": -0.45, "RPBE": -0.54, "PBEsol": -0.44}], "agreement": {"margin": 0.1, "all methods": {"on_each_member's_sign": {"agree": 3, "disagree": 0}, "on_each_pair's_order": {"agree": 0, "disagree": 0, "too_close_to_tell": 3}}, "RPBE against r²SCAN": {"on_each_member's_sign": {"agree": 3, "disagree": 0}, "on_each_pair's_order": {"agree": 0, "disagree": 0, "too_close_to_tell": 3}, "mean_difference": -0.113, "mean_absolute_difference_as_percent_of_the_mean_size": 29.6, "mean_absolute_difference_in_changes_between_members_as_percent_of_their_mean_size": 56.3}, "PBEsol against r²SCAN": {"on_each_member's_sign": {"agree": 3, "disagree": 0}, "on_each_pair's_order": {"agree": 1, "disagree": 0, "too_close_to_tell": 2}, "mean_difference": -0.01, "mean_absolute_difference_as_percent_of_the_mean_size": 4.3, "mean_absolute_difference_in_changes_between_members_as_percent_of_their_mean_size": 25.0}}}, {"quantity": "shift from free BuNH2's C bonded to 2 H and 2 C, in eV", "methods_and_checks": ["Plane-wave PAW DFT in VASP 6.6.1, as the difference of total energies with and without a core hole, corrected on a surface for the hole's periodic images. Each functional takes the same structure, which r²SCAN+rVV10 in our DFT code relaxed, mostly from a learned potential's proposal. Each element's binding energies are tied to one measured line, so the functionals' agreement on their size shows little, and it's their changes between members that test them. The runs have a frozen core, and on our test molecules r²SCAN's 2p shifts of Al, Si, P and S were on average 6 to 7% larger than all-electron PySCF's, by up to 0.6 eV, and some metals' were off by as large a share or more. A small shift whose initial- and final-state parts nearly cancel can be off by a larger one. A member with unlike atoms of an element gives the sort that its note names. Unless the quantity names an element, that atom can be of another element from one member to the next, as the one that binds comes first. Outside metals each face has its own zero, its vacuum level, so a change of binding energy between faces includes that of their potentials, and spectra wouldn't show it as it stands. Members can differ in their site and coverage, and their own records have the known errors."], "members": [{"member": "bare Ru(0001)", "note": "1s of C in BuNH2, bonded to 2 H and 2 C; counted from free BuNH2's C bonded to 2 H and 2 C (the one at 290.58 eV in r²SCAN, 1.52 and 1.52 Å from its heavy neighbours); its sort is unchecked against measurements. Of its like atoms that share a line, only the one with the hole gives the shift. They differ in the gas, so a step to another member can include a change of atom.", "r²SCAN": -0.71, "RPBE": -0.86, "PBEsol": -0.75}, {"member": "Ru(0001), with a full layer of H in fcc hollows", "note": "1s of C in BuNH2, bonded to 2 H and 2 C; counted from free BuNH2's C bonded to 2 H and 2 C (the one at 290.38 eV in r²SCAN, 1.52 and 1.53 Å from its heavy neighbours); its own record has a doubt; its sort is unchecked against measurements. With a hole in every cell the work function is under 2 eV, so the species probably draws too many electrons. Of its like atoms that share a line, only the one with the hole gives the shift. They differ in the gas, so a step to another member can include a change of atom.", "r²SCAN": -0.56, "RPBE": -0.63, "PBEsol": -0.59}, {"member": "Ru(0001), with a quarter layer of O in hcp hollows (2×2)", "note": "1s of C in BuNH2, bonded to 2 H and 2 C; counted from free BuNH2's C bonded to 2 H and 2 C (the one at 290.58 eV in r²SCAN, 1.52 and 1.52 Å from its heavy neighbours); its own record has a doubt; its sort is unchecked against measurements. With a hole in every cell the work function is under 2 eV, so the species probably draws too many electrons. Of its like atoms that share a line, only the one with the hole gives the shift. They differ in the gas, so a step to another member can include a change of atom.", "r²SCAN": -0.51, "RPBE": -0.54, "PBEsol": -0.52}], "agreement": {"margin": 0.1, "all methods": {"on_each_member's_sign": {"agree": 3, "disagree": 0}, "on_each_pair's_order": {"agree": 2, "disagree": 0, "too_close_to_tell": 1}}, "RPBE against r²SCAN": {"on_each_member's_sign": {"agree": 3, "disagree": 0}, "on_each_pair's_order": {"agree": 2, "disagree": 0, "too_close_to_tell": 1}, "mean_difference": -0.0833, "mean_absolute_difference_as_percent_of_the_mean_size": 14.0, "mean_absolute_difference_in_changes_between_members_as_percent_of_their_mean_size": 60.0}, "PBEsol against r²SCAN": {"on_each_member's_sign": {"agree": 3, "disagree": 0}, "on_each_pair's_order": {"agree": 2, "disagree": 0, "too_close_to_tell": 1}, "mean_difference": -0.0267, "mean_absolute_difference_as_percent_of_the_mean_size": 4.5, "mean_absolute_difference_in_changes_between_members_as_percent_of_their_mean_size": 15.0}}}, {"quantity": "shift from free BuNH2's C bonded to 3 H and C, in eV", "methods_and_checks": ["Plane-wave PAW DFT in VASP 6.6.1, as the difference of total energies with and without a core hole, corrected on a surface for the hole's periodic images. Each functional takes the same structure, which r²SCAN+rVV10 in our DFT code relaxed, mostly from a learned potential's proposal. Each element's binding energies are tied to one measured line, so the functionals' agreement on their size shows little, and it's their changes between members that test them. The runs have a frozen core, and on our test molecules r²SCAN's 2p shifts of Al, Si, P and S were on average 6 to 7% larger than all-electron PySCF's, by up to 0.6 eV, and some metals' were off by as large a share or more. A small shift whose initial- and final-state parts nearly cancel can be off by a larger one. A member with unlike atoms of an element gives the sort that its note names. Unless the quantity names an element, that atom can be of another element from one member to the next, as the one that binds comes first. Outside metals each face has its own zero, its vacuum level, so a change of binding energy between faces includes that of their potentials, and spectra wouldn't show it as it stands. Members can differ in their site and coverage, and their own records have the known errors."], "members": [{"member": "bare Ru(0001)", "note": "1s of C in BuNH2, bonded to 3 H and C; counted from free BuNH2's C bonded to 3 H and C; its sort is unchecked against measurements", "r²SCAN": -0.93, "RPBE": -1.07, "PBEsol": -0.97}, {"member": "Ru(0001), with a full layer of H in fcc hollows", "note": "1s of C in BuNH2, bonded to 3 H and C; counted from free BuNH2's C bonded to 3 H and C; its own record has a doubt; its sort is unchecked against measurements. With a hole in every cell the work function is under 2 eV, so the species probably draws too many electrons.", "r²SCAN": -0.59, "RPBE": -0.55, "PBEsol": -0.57}, {"member": "Ru(0001), with a quarter layer of O in hcp hollows (2×2)", "note": "1s of C in BuNH2, bonded to 3 H and C; counted from free BuNH2's C bonded to 3 H and C; its own record has a doubt; its sort is unchecked against measurements. With a hole in every cell the work function is under 2 eV, so the species probably draws too many electrons.", "r²SCAN": -0.7, "RPBE": -0.74, "PBEsol": -0.73}], "agreement": {"margin": 0.1, "all methods": {"on_each_member's_sign": {"agree": 3, "disagree": 0}, "on_each_pair's_order": {"agree": 3, "disagree": 0}}, "RPBE against r²SCAN": {"on_each_member's_sign": {"agree": 3, "disagree": 0}, "on_each_pair's_order": {"agree": 3, "disagree": 0}, "mean_difference": -0.0467, "mean_absolute_difference_as_percent_of_the_mean_size": 9.9, "mean_absolute_difference_in_changes_between_members_as_percent_of_their_mean_size": 52.9}, "PBEsol against r²SCAN": {"on_each_member's_sign": {"agree": 3, "disagree": 0}, "on_each_pair's_order": {"agree": 3, "disagree": 0}, "mean_difference": -0.0167, "mean_absolute_difference_as_percent_of_the_mean_size": 4.1, "mean_absolute_difference_in_changes_between_members_as_percent_of_their_mean_size": 17.6}}}, {"quantity": "shift from the substrate's own line, of a surface atom that the species has changed, in eV", "methods_and_checks": ["Plane-wave PAW DFT in VASP 6.6.1, as the difference of total energies with and without a core hole, corrected on a surface for the hole's periodic images. Each functional takes the same structure, which r²SCAN+rVV10 in our DFT code relaxed, mostly from a learned potential's proposal. Each element's binding energies are tied to one measured line, so the functionals' agreement on their size shows little, and it's their changes between members that test them. The runs have a frozen core, and on our test molecules r²SCAN's 2p shifts of Al, Si, P and S were on average 6 to 7% larger than all-electron PySCF's, by up to 0.6 eV, and some metals' were off by as large a share or more. A small shift whose initial- and final-state parts nearly cancel can be off by a larger one. A member with unlike atoms of an element gives the sort that its note names. Unless the quantity names an element, that atom can be of another element from one member to the next, as the one that binds comes first. Outside metals each face has its own zero, its vacuum level, so a change of binding energy between faces includes that of their potentials, and spectra wouldn't show it as it stands. Members can differ in their site and coverage, and their own records have the known errors."], "members": [{"member": "bare Ru(0001)", "note": "3d5/2 of surface Ru bonded to 9 Ru, and to N of the species; its sort is unchecked against measurements", "r²SCAN": -0.16, "RPBE": -0.16, "PBEsol": -0.14}, {"member": "Ru(0001), with a full layer of H in fcc hollows", "note": "3d5/2 of surface Ru bonded to 3 H and 9 Ru, and to N of the species; its sort is unchecked against measurements", "r²SCAN": -0.04, "RPBE": -0.04, "PBEsol": -0.03}, {"member": "Ru(0001), with a quarter layer of O in hcp hollows (2×2)", "note": "3d5/2 of surface Ru bonded to 9 Ru, and to N of the species; its sort is unchecked against measurements", "r²SCAN": -0.29, "RPBE": -0.27, "PBEsol": -0.25}], "agreement": {"margin": 0.1, "all methods": {"on_each_member's_sign": {"agree": 2, "disagree": 0, "too_close_to_tell": 1}, "on_each_pair's_order": {"agree": 3, "disagree": 0}}, "RPBE against r²SCAN": {"on_each_member's_sign": {"agree": 2, "disagree": 0, "too_close_to_tell": 1}, "on_each_pair's_order": {"agree": 3, "disagree": 0}, "mean_difference": 0.00667, "mean_absolute_difference_as_percent_of_the_mean_size": 4.1, "mean_absolute_difference_in_changes_between_members_as_percent_of_their_mean_size": 8.0}, "PBEsol against r²SCAN": {"on_each_member's_sign": {"agree": 2, "disagree": 0, "too_close_to_tell": 1}, "on_each_pair's_order": {"agree": 3, "disagree": 0}, "mean_difference": 0.0233, "mean_absolute_difference_as_percent_of_the_mean_size": 14.3, "mean_absolute_difference_in_changes_between_members_as_percent_of_their_mean_size": 12.0}}}]}